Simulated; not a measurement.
{"formula": "HgCdF5", "space_group": "C2/c", "property": "magnetic ground state among collinear orders", "method": {"name": "r²SCAN", "program": "dft", "known_error": "On insulators without a U in our tests, it told rightly whether a magnet has a net moment or is an antiferromagnet in 124 of 135, missed measured ordered moments by 0.4 μB on average, and gave an order to 9 of 22 that really have none. Its competing phases and elements may have used any of our builds. Put on one zero, their energies agreed within 0.13 meV per atom in nine of ten, but about one magnetic run in fifty ended in another state."}, "notes": ["The moments are spins alone, and a site's is that within a sphere whose radius is about 0.4 of its atom's shortest bond.", "A label such as F2 counts that element's sites, in the structure's order.", "The values with spin–orbit coupling rest on a further run, with no atom moved and the spins started along c. All the others leave it out."], "caution": "Some of these results are doubtful; see the notes after them.", "values": {"magnetic_order": "antiferromagnetic", "kind_of_order_is_decided_in_this_method": true, "net_moment_μB_per_formula_unit": 0.0, "site_moments_μB": {"Hg": [0.28, -0.28], "F2": [0.12, -0.12], "F3": [0.13, -0.13]}, "with_spin_orbit": {"sizes_of_spin_moments_μB": {"Hg": 0.28}}, "without_it_on_the_same_k_points": {"sizes_of_spin_moments_μB": {"Hg": 0.27}}, "list_of_orders": [{"order": "the ground state's order (spins opposed in half of the Hg–Hg pairs at 4.08 Å, 3/4 at 5.78 Å and none at 6.79 Å)", "energy_meV_per_magnetic_atom": -16.2}, {"order": "spins opposed in all of the Hg–Hg pairs at 4.08 Å, half at 5.78 Å and none at 6.79 Å", "energy_meV_per_magnetic_atom": -10.8}, {"order": "spins opposed in none of the Hg–Hg pairs at 4.08 Å, all at 5.78 Å and none at 6.79 Å", "energy_meV_per_magnetic_atom": -10.4}, {"order": "spins opposed in none of the Hg–Hg pairs at 4.08 Å, half at 5.78 Å and all at 6.79 Å", "energy_meV_per_magnetic_atom": -10.1}, {"order": "parallel spins", "energy_meV_per_magnetic_atom": 0}]}, "structure": {"cell": {"a": 9.396, "b": 6.748, "c": 8.28, "beta": 116.35}, "sites": [["Hg", "4a", 0, 0, 0], ["Cd", "4e", 0, 0.4701, 0.25], ["F", "4e", 0, 0.1518, 0.25], ["F", "8f", 0.013, 0.3127, 0.9563], ["F", "8f", 0.2431, 0.0208, 0.6327]], "relaxed_in": "r²SCAN", "starting_structure": "a calculated one from the Alexandria database"}, "ground_state": {"method": "r²SCAN", "program": "dft", "energy_above_hull_meV_per_atom": 84}, "notes_on_the_results": {"notes": ["By their coarse meshes of k-points, the list's energies can be several meV off.", "Spins are opposed in half of the Hg–Hg pairs at 4.14 Å and in 3/4 at 5.78 Å.", "This is the lowest state found from nine collinear starts. The list's distances and energies, per Hg, are from rougher runs with fewer k-points, on the structure relaxed from parallel spins. With the two compared states relaxed and with the full k-points, this state lies 24 meV per Hg below parallel spins. The list leaves out further states, from −3.4 up.", "The ground state's band edges weren't searched for again with spin–orbit coupling, so its gap with that may be too wide.", "In r²SCAN, a gap as narrow as this crystal's is often half the real one, or less."]}}